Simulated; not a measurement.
{"formula": "Ag5PSe4Cl2", "space_group": "Amm2", "property": "band gap", "method": {"name": "HSE06, without phonons or spin–orbit coupling, but for the values that name the coupling", "program": "dft", "known_error": "In our tests on 80 compounds of Cu or Ag, HSE06 missed the measured gap by 0.35 eV on average, and was usually too narrow."}, "notes": ["HSE06's band edges were sought on its k-mesh, at points where the ground state's bands lie at or near their edges, and where its own levels pointed to a narrower gap. So a place that symmetry doesn't fix is usually taken from those bands, and is only rough.", "Coordinates of k are in the reciprocal axes of the conventional cell."], "values": {"band_gap_eV": 1.83, "gap_type": "indirect", "valence_top_at": "near k = (0.5, 1, 0.33)", "conduction_bottom_at": "Γ", "least_direct_gap_eV": 2.1, "least_direct_gap_at": "Γ", "band_gap_with_spin_orbit_eV": 1.82}, "structure": {"cell": {"a": 7.696, "b": 11.713, "c": 6.28}, "sites": [["Ag", "2a", 0, 0, 0], ["Ag", "8f", 0.2696, 0.2001, 0.4756], ["P", "2b", 0.5, 0, 0.0769], ["Se", "4c", 0.2603, 0, 0.276], ["Se", "4e", 0.5, 0.1508, 0.8556], ["Cl", "4d", 0, 0.1704, 0.7248]], "relaxed_in": "r²SCAN", "starting_structure": "a calculated one, made by putting other elements into a structure from the Materials Project or the Crystallography Open Database and relaxing it with the learned potential PET-OMat"}, "ground_state": {"method": "r²SCAN", "program": "dft", "energy_above_hull_meV_per_atom": 0, "band_gap_eV": 1.21, "magnetic_order": "none"}, "notes_on_the_results": {"notes": ["The gap with spin–orbit coupling is HSE06's, less the 0.01 eV that the coupling takes from the gap in r²SCAN on this structure."]}, "run_times": {"this_property": ["HSE06 single point with band energies (12 atoms, 90 k-points, bands at 6 k-points): 34 s on 16 vCPUs (AMD EPYC).", "r²SCAN+SOC single point with band energies (12 atoms, 36 k-points, with a search for the band edges over many further k-points): 2.2 min on 16 vCPUs (Intel Xeon).", "Together these used 44 vCPU-minutes.", "Of these, the runs added for a study of the band edges with spin–orbit coupling (methods run: r²SCAN+SOC) used 35 vCPU-minutes.", "A calculation may also rest on runs that weren't added for it."]}}